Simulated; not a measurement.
{"formula": "Na3AuTe2", "space_group": "R-3c", "property": "spin–orbit splittings at the band edges", "method": {"name": "r²SCAN with spin–orbit coupling", "program": "dft", "known_error": "In our tests on 11 semiconductors with no atom heavier than tellurium, r²SCAN's split-off energies were typically 5% under the measured ones (in Carrier and Wei, arXiv:cond-mat/0403409), while its gaps are usually too narrow, and its spin splittings have had only one test against measurement (Sakano et al., arXiv:1205.3005)."}, "notes": ["The bands, and so the gap, were made self-consistent with spin–orbit coupling, with no atom moved.", "The crystal has an inversion, which with time reversal keeps every level twofold, so no band's spins are split.", "Coordinates of k are in the reciprocal axes of the conventional cell.", "The remaining notes are on the crystal's structure and ground state.", "The gap in r²SCAN+rVV10 is typically 20 to 30% too narrow, by our tests.", "With spin–orbit coupling a gap in r²SCAN+rVV10 is usually too narrow, so it needn't be nearer the real one than the gap without."], "structure": {"cell": {"a": 8.323, "c": 18.252}, "sites": [["Na", "18e", 0.3, 0, 0.25], ["Au", "6b", 0, 0, 0], ["Te", "12c", 0, 0, 0.1421]], "relaxed_in": "r²SCAN+rVV10", "starting_structure": "a calculated one from the Open Quantum Materials Database"}, "values": {"r²SCAN_gap_without_the_coupling_eV": 2.39, "r²SCAN_gap_with_the_coupling_eV": 2.28, "valence_top_at": "zone-boundary point k = (0, 0.5, 1)", "conduction_bottom_at": "near k = (0.04, 0.04, 0)", "valence_spin_splitting_meV": 0, "valence_spin_splitting_coefficient_α_eV_Å": 0, "conduction_spin_splitting_meV": 0, "conduction_spin_splitting_coefficient_α_eV_Å": 0}, "ground_state": {"method": "r²SCAN+rVV10", "program": "dft", "energy_above_hull_meV_per_atom": 0, "magnetic_order": "none"}, "notes_on_the_results": {"notes": ["Without the coupling, the valence edge at the zone-boundary point k = (0, 0.5, 1) has three levels within 501 meV. With it, the second pair of levels there lies 375 meV lower than the first, and the third 693 meV lower. The closest fit to one threefold level has a split-off energy of 377 meV. That doesn't count as a value, since levels so far apart may be unrelated, and fit by chance.", "Without the coupling, the conduction edge at Γ has three levels within 271 meV. With it, the second pair of levels there lies 72 meV higher than the first, and the third 387 meV higher. The closest fit to one threefold level has a split-off energy of 196 meV. That doesn't count as a value, since the fit misses one of the levels by 142 meV."]}, "run_times": {"this_property": ["r²SCAN single point, 2 runs (12 atoms): 11 s (3×3×3 k-mesh) and 17 s (5×5×5 k-mesh) on 4 vCPUs (Intel Xeon).", "r²SCAN single point with band energies, 3 runs (12 atoms, 3×3×3 k-mesh): from 14 s (bands at 15 k-points) to 24 s (bands at 43 k-points) on 4 vCPUs (Intel Xeon), summing to 54 s.", "r²SCAN+SOC single point with band energies (12 atoms, 3×3×3 k-mesh, with a search for the band edges over many further k-points): 9 s on 16 vCPUs (Intel Xeon).", "Together these used 7.9 vCPU-minutes."]}}